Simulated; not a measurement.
{"formula": "Y3Sc2Al3O12", "space_group": "Ia-3d", "property": "large polarons", "method": {"name": "r²SCAN, by Fröhlich's model and Feynman's solution of it, from the band masses, the Born charges and the vibrations at Γ", "program": "dft", "known_error": "In our tests on six simple semiconductors and halides, the electrons' coupling lay within 20% of the value that follows from measurements in five (listed by Devreese, arXiv:cond-mat/0004497) and was half of it in CuCl (whose measured phonon we took from memory), and holes, edges of d or f bands and compounds of Pb, Bi or Po weren't tested."}, "notes": ["Masses are in electron masses, at the polar phonons' energy from each band edge, and α is the Fröhlich coupling. The model leaves out short-range forces, which can trap a carrier whatever its α.", "The remaining notes are on the crystal's structure and ground state.", "The gap in r²SCAN is typically 20 to 30% too narrow, by our tests."], "structure": {"cell": {"a": 12.333}, "sites": [["Y", "24c", 0.125, 0, 0.25], ["Sc", "16a", 0, 0, 0], ["Al", "24d", 0.375, 0, 0.25], ["O", "96h", 0.0315, 0.0568, 0.6568]], "relaxed_in": "r²SCAN", "starting_structure": "a calculated one from the Materials Project"}, "values": {"electron_frohlich_coupling": 2.78, "electron_polaron_binding_meV": 210, "electron_polaron_mass_m_e": 1.7, "hole_frohlich_coupling": 4.3, "hole_polaron_binding_meV": 333, "hole_polaron_mass_m_e": 7.0, "mean_longitudinal_polar_phonon_meV": 73}, "ground_state": {"method": "r²SCAN", "program": "dft", "energy_above_hull_meV_per_atom": 0, "magnetic_order": "none"}, "notes_on_the_results": {"notes": ["ε∞ is 3.66 and ε₀ is 13.7, and 1/ε∞ − 1/ε₀, as a mean over directions, is 0.201. The longitudinal polar modes that screen most lie between 48 and 102 meV.", "Electrons, at Γ: the conductivity mass is 0.97, and α uses ⟨√m⟩² = 0.97. Summed over the polar modes, α is 2.78, and with a mean phonon of 73 meV the length √(ħ/2mω) is 7.3 Å. The polaron is bound by 210 meV, and its mass is 1.7.", "Holes, at Γ: the conductivity mass is 2.4, and α uses ⟨√m⟩² = 2.3. Summed over the polar modes, α is 4.30, and with a mean phonon of 73 meV the length √(ħ/2mω) is 4.7 Å. The polaron is bound by 333 meV, and its mass is 7.0. So heavy a carrier, with so short a length, may really be a small polaron, which this model doesn't describe. Another valley at H, 0.11 eV further from the gap, is left out."]}, "run_times": {"this_property": ["r²SCAN DFPT Γ-point phonons, permittivity and Born charges with their ground state (80 atoms, 3×3×3 k-mesh, further k-points of its own for the field's response): 4.4 min on 16 vCPUs (AMD EPYC).", "r²SCAN single point with band energies, 4 runs (80 atoms, 3×3×3 k-mesh): from 10 s (bands at 2 k-points) to 65 s (bands at 49 k-points) on 16 vCPUs (AMD EPYC), summing to 1.7 min.", "Together these used 98 vCPU-minutes."]}}